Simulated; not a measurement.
{"material": "amorphous SiO₂/largely crystalline HfO₂ with an oxide layer of 50% Be and 50% V", "family": "dipole layers between amorphous silica and largely crystalline hafnia", "design": {"dopant": "V", "codopant": "Be", "share": 50}, "added_cations_1e14_per_cm2": {"Be": 3.63, "V": 3.63}, "method": "Learned potentials made this structure. NEP89 quenched the two films, and PET-MAD relaxed them, and then, with every mass set to 25 u, melted the middle of the stack at 5000 K, held it at 3200 K for 4.5 ps, cooled it to 1400 K in 9 ps and then to 100 K, and relaxed it. r²SCAN at 500 eV (PAW, Γ point, dipole correction) then relaxed it for up to 12 steps, towards 0.12 eV/Å. Atoms tagged 0 stayed where the potentials put them, and those tagged 2 moved as one body. The undoped stacks' and crystalline oxides' values were calculated beforehand in the DFT code, with the same PAW files. A threshold shift is the vacuum step of a blank, which is the same stack with a layer of HfO₂, less this stack's.", "check_against_measurements": "This method missed its check: for six elements, differences between mean shifts were 0.32 V off, where 0.25 was allowed and predicting no change gives 0.44. That supports a large change's direction, and not its size. The other quantities are unchecked. No measured shift was compared for Be. No measured shift was compared for V.", "limits": "There is no silicon channel, gate metal or fixed charge, and the layer was put at the interface by hand. The potentials have no explicit long-range electrostatics. PET-MAD's energies favour large dipoles more than r²SCAN's do, so it probably exaggerates differences between layers. The slab's free faces can set its gap. The melt's height is fixed by an assumed volume for each oxide, which the added thickness mostly repeats.", "note": "This is one small glass. Its step scatters from glass to glass by 0.6 to 1.2 V, depending on the layer, so only the mean of many is a prediction. A state's shares are as the DFT code divides it among the atoms, and another division would give other shares.", "zero_of_the_shifts": "The blank only adds HfO₂ to HfO₂, which should shift nothing, yet its vacuum step lies 0.26 ± 0.05 V from that of the stack with no layer, for an unknown cause. So the zero of these shifts is unsure by about that much, and those from the blank were mostly more negative than the measured ones.", "threshold_shift_of_all_cells_V": {"mean": 0.004, "standard_error": 0.084, "cells": 123, "mean_from_the_stack_with_no_layer": 0.261}, "r2SCAN": {"vacuum_step_hafnia_less_silica_eV": -1.441, "slab_gap_eV": 1.723, "highest_filled_state_shares": {"O": 0.95, "Si": 0.0, "Hf": 0.05, "V": 0.0, "Be": 0.0}, "lowest_empty_state_shares": {"O": 0.24, "Si": 0.0, "Hf": 0.03, "V": 0.73, "Be": 0.0}, "threshold_shift_V": -0.084, "largest_force_left_eV_per_angstrom": 0.107, "dopants": {"Be": {"effective_coordination_number": 3.25, "oxygen_bond_angstrom": 1.597, "share_of_its_oxygens_on_Si": 0.17, "share_of_its_oxygens_on_Hf": 0.67}, "V": {"effective_coordination_number": 3.91, "oxygen_bond_angstrom": 1.735, "share_of_its_oxygens_on_Si": 0.06, "share_of_its_oxygens_on_Hf": 0.78}}, "Si_O_Si_bridges": 46, "oxygens_on_one_Si": 4, "O_O_bonds": 0}, "structure_from_the_learned_potentials": {"cell_angstrom": [10.5, 10.5, 29.0], "elements": "O Si Si O O O Si O O O O Si O Si Si O Si Si O O O Si Si O O O O O O O O O Si O O O Si Si O O O Si O O O O Si O Si O Si O O O O Si O O Si Si O O Si Si O O Si O Si O O O Hf O O Hf O O Hf O O O Hf Hf Hf O O Hf O O Hf O O Hf O O O Hf O O O O O O Hf Hf O O O O O O O O O O O Hf Hf O O O O O O Hf Hf O O Hf O O Hf Hf Hf O O O O Hf O Hf Hf Hf V O O O O V O O Be Be V Be Be O O O O O O O V O", "tags": "1101111001111010111110111011011110010100000000110000011001111100100100001221221122211221221112221111111221112112122212211121221222112222211112211111111111111111111111", "positions_angstrom": [[1.598, 2.58, 9.632], [1.654, 7.967, 9.436], [0.545, 3.571, 8.921], [0.594, 2.867, 12.026], [0.001, 4.627, 10.019], [8.444, 3.243, 12.112], [4.801, 2.363, 11.618], [4.433, 6.752, 5.334], [5.133, 9.379, 5.83], [8.746, 8.954, 13.232], [4.845, 5.488, 9.556], [10.073, 6.075, 10.601], [4.424, 0.033, 14.804], [8.955, 9.348, 6.97], [4.943, 9.924, 12.148], [5.259, 4.156, 5.39], [9.718, 9.811, 12.297], [7.287, 8.836, 13.928], [0.738, 9.261, 12.487], [5.13, 1.913, 10.075], [7.304, 5.562, 12.62], [8.358, 6.497, 8.224], [2.124, 9.718, 11.783], [5.796, 3.446, 12.245], [3.301, 3.007, 11.671], [4.256, 7.725, 7.771], [8.699, 6.45, 9.815], [10.248, 5.972, 12.226], [6.817, 6.023, 8.148], [4.984, 1.011, 12.495], [9.296, 9.656, 10.736], [6.113, 9.095, 12.871], [5.751, 0.501, 9.542], [9.848, 2.943, 7.946], [9.446, 10.3, 8.184], [3.49, 9.303, 12.54], [4.066, 5.213, 5.768], [1.899, 2.346, 11.215], [5.896, 3.523, 7.8], [5.955, 1.586, 5.875], [10.474, 4.151, 5.657], [6.244, 3.152, 6.254], [1.408, 8.662, 8.007], [2.59, 8.597, 5.767], [10.284, 9.016, 6.045], [8.441, 7.936, 7.544], [7.153, 4.224, 11.779], [9.583, 1.671, 10.243], [6.064, 0.06, 6.488], [7.864, 3.404, 6.068], [1.165, 8.214, 6.474], [2.559, 4.74, 5.32], [1.379, 4.453, 7.823], [7.355, 0.55, 9.636], [2.061, 0.796, 11.559], [1.242, 4.994, 6.272], [0.971, 6.608, 6.303], [2.547, 6.628, 9.373], [9.621, 2.212, 11.797], [8.934, 0.298, 9.643], [5.186, 9.837, 10.529], [7.039, 4.25, 10.131], [9.262, 3.897, 6.732], [3.867, 6.323, 8.561], [2.296, 9.121, 10.307], [5.434, 0.229, 7.988], [4.122, 8.143, 6.173], [0.391, 7.396, 10.206], [6.134, 4.733, 8.861], [9.126, 5.378, 7.374], [7.634, 10.082, 6.331], [3.843, 5.244, 7.367], [5.315, 4.313, 16.216], [5.53, 7.65, 21.863], [5.529, 10.373, 21.67], [2.862, 6.523, 16.23], [9.029, 7.649, 21.862], [7.281, 5.163, 23.624], [7.896, 8.487, 16.769], [5.481, 1.609, 18.262], [9.032, 10.372, 21.67], [0.279, 2.722, 23.674], [9.03, 3.87, 23.251], [7.34, 2.641, 18.132], [5.797, 0.682, 16.229], [3.779, 5.164, 23.625], [9.028, 2.399, 21.862], [5.587, 6.476, 18.921], [3.779, 7.972, 23.677], [7.279, 2.722, 23.68], [8.967, 0.01, 19.516], [0.26, 0.784, 20.137], [9.149, 1.387, 18.105], [9.031, 9.119, 23.253], [0.28, 7.971, 23.676], [0.28, 10.414, 23.627], [7.442, 6.3, 19.998], [2.158, 4.99, 19.537], [4.437, 2.462, 16.115], [9.902, 8.214, 16.331], [6.822, 7.125, 17.471], [9.12, 8.762, 18.677], [0.556, 3.732, 19.227], [0.278, 5.164, 23.625], [2.03, 3.869, 23.251], [0.129, 2.748, 17.647], [3.756, 6.223, 19.98], [1.794, 2.899, 16.49], [7.279, 10.412, 23.627], [6.962, 2.274, 16.225], [3.324, 3.534, 18.931], [9.031, 5.123, 21.667], [9.284, 6.029, 18.094], [2.03, 10.372, 21.67], [5.53, 5.124, 21.668], [5.53, 2.398, 21.864], [7.239, 0.947, 20.001], [5.53, 3.87, 23.251], [7.279, 6.534, 22.151], [1.15, 6.942, 14.728], [9.538, 0.874, 12.719], [0.234, 6.371, 20.032], [2.03, 2.398, 21.862], [1.605, 1.002, 18.179], [3.78, 2.722, 23.677], [3.779, 1.283, 22.153], [3.395, 1.984, 17.771], [7.28, 7.971, 23.678], [2.029, 5.123, 21.668], [2.03, 9.119, 23.252], [8.415, 3.854, 19.44], [6.877, 10.058, 17.739], [0.279, 6.534, 22.15], [5.53, 9.12, 23.253], [0.278, 1.283, 22.152], [2.029, 7.65, 21.86], [3.78, 10.413, 23.628], [3.586, 0.668, 19.857], [9.098, 3.648, 16.765], [0.299, 7.524, 18.145], [1.814, 8.194, 16.909], [7.279, 1.284, 22.153], [3.779, 6.534, 22.15], [5.487, 10.32, 19.397], [3.314, 9.591, 15.659], [5.272, 8.423, 19.28], [1.631, 5.883, 17.774], [7.165, 9.854, 15.226], [6.947, 4.837, 15.229], [1.834, 0.05, 19.667], [7.32, 7.436, 14.723], [3.392, 4.778, 15.299], [7.449, 5.938, 14.124], [2.174, 3.818, 15.306], [0.196, 5.711, 13.934], [8.424, 4.525, 15.72], [0.832, 8.457, 15.615], [1.045, 4.326, 14.294], [9.206, 5.52, 14.729], [3.99, 10.371, 17.227], [1.446, 8.996, 19.326], [6.191, 4.3, 18.033], [4.475, 5.968, 17.247], [3.934, 8.022, 15.393], [8.958, 5.422, 19.64], [1.733, 9.749, 15.057]]}, "structure_after_r2SCAN": {"cell_angstrom": [10.5, 10.5, 29.0], "elements": "O Si Si O O O Si O O O O Si O Si Si O Si Si O O O Si Si O O O O O O O O O Si O O O Si Si O O O Si O O O O Si O Si O Si O O O O Si O O Si Si O O Si Si O O Si O Si O O O Hf O O Hf O O Hf O O O Hf Hf Hf O O Hf O O Hf O O Hf O O O Hf O O O O O O Hf Hf O O O O O O O O O O O Hf Hf O O O O O O Hf Hf O O Hf O O Hf Hf Hf O O O O Hf O Hf Hf Hf V O O O O V O O Be Be V Be Be O O O O O O O V O", "tags": "1101111001111010111110111011011110010100000000110000011001111100100100001221221122211221221112221111111221112112122212211121221222112222211112211111111111111111111111", "positions_angstrom": [[1.574, 2.558, 9.641], [1.629, 7.955, 9.433], [0.545, 3.571, 8.921], [0.53, 2.832, 12.023], [-0.002, 4.616, 10.023], [8.401, 3.215, 12.103], [4.728, 2.296, 11.624], [4.433, 6.752, 5.334], [5.133, 9.379, 5.83], [8.641, 8.909, 13.233], [4.847, 5.49, 9.555], [10.036, 6.049, 10.598], [4.18, -0.199, 14.782], [8.955, 9.348, 6.97], [4.849, 9.852, 12.111], [5.259, 4.156, 5.39], [9.624, 9.769, 12.302], [7.17, 8.75, 13.894], [0.647, 9.23, 12.485], [5.055, 1.86, 10.084], [7.18, 5.507, 12.596], [8.358, 6.497, 8.224], [2.029, 9.692, 11.78], [5.76, 3.345, 12.24], [3.246, 2.974, 11.692], [4.256, 7.725, 7.771], [8.672, 6.438, 9.816], [10.103, 5.911, 12.228], [6.817, 6.023, 8.148], [4.881, 0.933, 12.502], [9.227, 9.615, 10.736], [6.013, 9.008, 12.823], [5.717, 0.472, 9.545], [9.848, 2.943, 7.946], [9.446, 10.3, 8.184], [3.399, 9.223, 12.499], [4.066, 5.213, 5.768], [1.844, 2.318, 11.226], [5.896, 3.523, 7.8], [5.955, 1.586, 5.875], [10.474, 4.151, 5.657], [6.244, 3.152, 6.254], [1.408, 8.662, 8.007], [2.59, 8.597, 5.767], [10.284, 9.016, 6.045], [8.441, 7.936, 7.544], [7.089, 4.16, 11.765], [9.557, 1.629, 10.245], [6.064, 0.06, 6.488], [7.864, 3.404, 6.068], [1.165, 8.214, 6.474], [2.559, 4.74, 5.32], [1.379, 4.453, 7.823], [7.319, 0.538, 9.658], [1.994, 0.775, 11.603], [1.242, 4.994, 6.272], [0.971, 6.608, 6.303], [2.556, 6.64, 9.384], [9.564, 2.168, 11.793], [8.896, 0.267, 9.641], [5.133, 9.791, 10.501], [7.014, 4.206, 10.125], [9.262, 3.897, 6.732], [3.867, 6.323, 8.561], [2.204, 9.152, 10.29], [5.434, 0.229, 7.988], [4.122, 8.143, 6.173], [0.382, 7.352, 10.217], [6.134, 4.733, 8.861], [9.126, 5.378, 7.374], [7.634, 10.082, 6.331], [3.843, 5.244, 7.367], [5.064, 4.082, 16.142], [5.2, 7.373, 21.799], [5.199, 10.096, 21.605], [2.594, 6.285, 16.178], [8.699, 7.372, 21.797], [6.951, 4.886, 23.56], [7.635, 8.282, 16.734], [5.179, 1.398, 18.215], [8.702, 10.096, 21.606], [-0.051, 2.446, 23.61], [8.699, 3.594, 23.187], [7.029, 2.44, 18.096], [5.536, 0.487, 16.187], [3.448, 4.887, 23.56], [8.698, 2.122, 21.797], [5.283, 6.25, 18.848], [3.449, 7.695, 23.612], [6.949, 2.445, 23.616], [8.64, -0.221, 19.446], [-0.056, 0.535, 20.064], [8.836, 1.168, 18.049], [8.701, 8.843, 23.189], [-0.05, 7.695, 23.612], [-0.05, 10.137, 23.563], [7.121, 6.057, 19.932], [1.846, 4.729, 19.467], [4.136, 2.232, 16.061], [9.676, 8.018, 16.298], [6.533, 6.941, 17.428], [8.837, 8.54, 18.61], [0.263, 3.464, 19.118], [-0.052, 4.887, 23.56], [1.7, 3.593, 23.187], [-0.192, 2.514, 17.538], [3.434, 5.975, 19.908], [1.512, 2.651, 16.423], [6.949, 10.136, 23.563], [6.635, 2.131, 16.176], [3.032, 3.289, 18.863], [8.701, 4.846, 21.603], [8.963, 5.825, 18.019], [1.7, 10.096, 21.606], [5.2, 4.847, 21.604], [5.2, 2.122, 21.8], [6.918, 0.699, 19.948], [5.2, 3.593, 23.187], [6.949, 6.258, 22.087], [0.925, 6.773, 14.707], [9.448, 0.835, 12.725], [-0.091, 6.11, 19.958], [1.7, 2.121, 21.798], [1.292, 0.704, 18.089], [3.45, 2.446, 23.613], [3.449, 1.006, 22.088], [3.083, 1.752, 17.697], [6.95, 7.695, 23.614], [1.699, 4.847, 21.604], [1.7, 8.843, 23.188], [8.136, 3.625, 19.374], [6.58, 9.838, 17.695], [-0.051, 6.257, 22.086], [5.2, 8.843, 23.189], [-0.052, 1.007, 22.087], [1.699, 7.373, 21.796], [3.449, 10.137, 23.564], [3.243, 0.43, 19.8], [8.8, 3.461, 16.706], [0.039, 7.305, 18.08], [1.596, 7.979, 16.891], [6.949, 1.007, 22.089], [3.449, 6.258, 22.086], [5.161, 10.083, 19.325], [3.071, 9.349, 15.641], [4.955, 8.192, 19.215], [1.34, 5.65, 17.707], [6.989, 9.738, 15.2], [6.69, 4.72, 15.18], [1.513, -0.192, 19.592], [7.162, 7.337, 14.674], [3.134, 4.535, 15.25], [7.235, 5.83, 14.101], [1.92, 3.58, 15.259], [-0.033, 5.551, 13.928], [8.15, 4.383, 15.686], [0.608, 8.265, 15.613], [0.792, 4.154, 14.291], [8.985, 5.377, 14.74], [3.738, 10.133, 17.206], [1.154, 8.736, 19.291], [5.906, 4.096, 17.974], [4.208, 5.736, 17.176], [3.68, 7.785, 15.342], [8.648, 5.209, 19.56], [1.487, 9.564, 15.069]]}, "run_times": ["melt and quench of 2 cells with the learned potential PET-MAD, 64 runs (166 atoms): 1,975 to 5,824 s each on 4 vCPUs (AMD EPYC, Intel Xeon).", "r²SCAN relaxation, 127 runs (166 atoms): 112 to 1,187 s each on 16 vCPUs (AMD EPYC, Intel Xeon).", "HSE06 single point, 4 runs (166 atoms): 580 to 856 s each on 16 vCPUs (AMD EPYC, Intel Xeon)."]}